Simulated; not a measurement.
{"formula": "Zr3GeO8", "space_group": "I-42m", "property": "Pockels effect", "method": {"name": "r²SCAN perturbation theory for χ⁽²⁾, the Raman tensors, the Born charges and the vibrations at Γ, in a clamped cell at 0 K and at low optical frequency", "program": "The DFT code, with our own scripts for combining those by Veithen, Gonze and Ghosez's formula", "known_error": "In our tests on ten bulk crystals with gaps over 1.5 eV in r²SCAN, a main entry was typically 16% from the measured one and 0.6 to 1.3 times it, but three or four times off against films of AlN and GaN, and other entries were rougher."}, "notes": ["r is in Voigt's notation, with x, y and z along a, b and c. Symmetry gives the entries that aren't listed, and all change sign in the inverted crystal.", "Each largest value is over all polarisations of the light and directions of the field. The field's sense, which isn't given, is the one that makes r positive, and its parts' signs follow that.", "A field E changes the refractive index n by −n³rE/2.", "The remaining notes are on the crystal's structure and ground state.", "The gap in r²SCAN is typically 20 to 30% too narrow, by our tests."], "structure": {"cell": {"a": 5.015, "c": 10.493}, "sites": [["Zr", "2a", 0, 0, 0], ["Zr", "4d", 0, 0.5, 0.25], ["Ge", "2b", 0, 0, 0.5], ["O", "8i", 0.1961, 0.1961, 0.1598], ["O", "8i", 0.2132, 0.2132, 0.4113]], "relaxed_in": "r²SCAN", "starting_structure": "a measured one from the Crystallography Open Database"}, "values": {"largest_r_pm_per_V": 2.75, "largest_n3r_pm_per_V": 28.4, "largest_n3r_over_the_permittivity_along_the_field_pm_per_V": 1.23, "of_the_largest_r": {"light_polarised": "at θ = 48° from z and φ = 45° from x", "field": "at θ = 72° from z and φ = 45° from x", "electrons_part_pm_per_V": 0.76, "ions_part_pm_per_V": 1.99, "clamped_permittivity_along_the_field": 25.6, "vibrations_that_give_most": [{"frequency_cm-1": 545, "part_pm_per_V": 1.09, "kinetic_energy": "90% on O"}, {"frequency_cm-1": 138, "part_pm_per_V": 0.66, "kinetic_energy": "59% on Zr and 36% on O"}]}, "of_the_largest_n3r_over_the_permittivity": {"light_polarised": "at θ = 57° from z and φ = 45° from x", "field": "at θ = 38° from z and φ = 45° from x", "refractive_index": 2.19, "r_pm_per_V": 2.33, "electrons_part_pm_per_V": 0.74, "ions_part_pm_per_V": 1.59, "clamped_permittivity_along_the_field": 20.0, "vibrations_that_give_most": [{"frequency_cm-1": 545, "part_pm_per_V": 0.65, "kinetic_energy": "90% on O"}, {"frequency_cm-1": 473, "part_pm_per_V": 0.56, "kinetic_energy": "84% on O and 12% on Ge"}]}, "r_pm_per_V": {"r41": -2.63, "r63": -1.54}, "electrons_parts_pm_per_V": {"r41": -0.69, "r63": -0.64}, "ions_parts_pm_per_V": {"r41": -1.94, "r63": -0.91}, "refractive_indices_for_light_polarised": {"across c": 2.216, "along c": 2.131}}, "ground_state": {"method": "r²SCAN", "program": "dft", "energy_above_hull_meV_per_atom": 2, "magnetic_order": "none"}, "notes_on_the_results": {"notes": ["The electrons' response keeps r²SCAN's own gap, which is about 4.8 eV on its k-mesh, though a mesh can miss the band edges. The cell is clamped, as above its acoustic resonances, so the part that a piezoelectric strain adds is left out.", "The product n³r is largest for about the same light and field as r."]}, "run_times": {"this_property": ["r²SCAN DFPT Raman tensors and χ⁽²⁾ with their ground state (12 atoms, 3×3×3 k-mesh, 288-point k-mesh for the field's response in a reduced basis): 9.8 min on 16 vCPUs (AMD EPYC).", "r²SCAN DFPT Γ-point phonons, permittivity and Born charges with their ground state (12 atoms, 75 k-points, 144-point k-mesh for the field's response in a reduced basis): 1.7 min on 16 vCPUs (AMD EPYC).", "Together these used 3.1 vCPU-hours."]}}